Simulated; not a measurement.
{"formula": "Mn2NiPtSb2", "space_group": "R3m", "property": "Bader charges", "method": {"name": "r²SCAN, with Bader's analysis of the density", "program": "our DFT code", "known_error": "In our tests on over 100 crystals, our DFT code's and VASP's mean charges of an element differed by 0.01 e in the median, and by about 0.3 e at most, in perchlorates, where our DFT code's match a calculation with all the electrons."}, "notes": ["Sites are numbered by element in the order of the structure's list, and are given only where an element's atoms differ by 0.05 e or more.", "A Bader charge is not an oxidation state: in a salt it's usually smaller, and in an alloy it also counts how the atoms share the space.", "Our own script averages the atoms' charges, and gives any maximum of the density on a bond between two like atoms of a non-metal or metalloid to those atoms.", "Electrons between the atoms, as in an electride, count as an atom's unless the density has a maximum there.", "The values leave out spin–orbit coupling.", "The remaining notes are on the crystal's structure and ground state.", "r²SCAN can give a metal moments that are too large, or that the real one lacks, and can choose the wrong order.", "r²SCAN's large moments on Mn made several metals' volumes over 5% too large in our tests."], "structure": {"cell": {"a": 4.27, "c": 21.103}, "sites": [["Mn", "3a", 0, 0, 0], ["Mn", "3a", 0, 0, 0.4919], ["Ni", "3a", 0, 0, 0.1198], ["Pt", "3a", 0, 0, 0.6207], ["Sb", "3a", 0, 0, 0.2395], ["Sb", "3a", 0, 0, 0.7492]], "relaxed_in": "r²SCAN", "starting_structure": "a calculated one from the Materials Project"}, "values": {"mean_charges_e": {"Mn": 0.88, "Ni": -0.59, "Pt": -1.32, "Sb": 0.08}, "charges_of_unlike_sites_e": {"Mn1": 0.92, "Mn2": 0.83, "Sb1": 0.27, "Sb2": -0.11}, "mean_basin_volumes_Å3": {"Mn": 12.8, "Ni": 14.8, "Pt": 23.4, "Sb": 23.6}}, "ground_state": {"method": "r²SCAN", "program": "our DFT code", "energy_above_hull_meV_per_atom": 11, "magnetic_order": "ferromagnetic"}, "run_times": {"this_property": ["Our DFT code, r²SCAN single point with Bader charges (6 atoms, 864 k-points, spin-polarised): 2.0 min on 4 vCPUs (AMD EPYC)."]}}